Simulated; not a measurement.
{"formula": "Be2GeSiN4", "space_group": "I-4", "property": "infrared spectrum", "method": {"name": "r²SCAN, from the harmonic vibrations at Γ and the Born charges", "program": "dft", "known_error": "In our tests of r²SCAN on 200 measured infrared and Raman lines of 41 crystals, half of the frequencies were within 1.6% and nine in ten within 7%, soft ones worst, but no intensity was compared with a measurement."}, "notes": ["By symmetry, the optical modes are 3A, seen in Raman spectra alone; and 6B + 6E, seen in both Raman and infrared spectra.", "The lines are at their harmonic, transverse frequencies. Stability away from Γ wasn't calculated. Only some are described one by one, mostly the strongest. Intensities are areas, averaged over directions and for a mole of the formula as it's written. A relative one has the largest as 100. Brackets give the direction of the field that is absorbed. Only the main shares of the kinetic energy are given. A line with no motion named may still stretch bonds.", "The remaining notes are on the crystal's structure and ground state.", "The gap in r²SCAN is typically 20 to 30% too narrow, by our tests."], "values": {"infrared_active_lines": 12, "strongest_line_cm-1": 710, "its_intensity_km_per_mol": 2881, "total_intensity_km_per_mol": 8373, "highest_polar_longitudinal_frequency_cm-1": 1022, "lines": [{"frequency_cm-1": 339, "symmetry": "E (⊥ c)", "relative_intensity": 3, "raman_active": true, "kinetic_energy": "Ge 46%, Si 25%, N 21%"}, {"frequency_cm-1": 371, "symmetry": "B (∥ c)", "relative_intensity": 3, "raman_active": true, "kinetic_energy": "Ge 49%, N 22%, Be 21%"}, {"frequency_cm-1": 530, "symmetry": "E (⊥ c)", "relative_intensity": 9, "raman_active": true, "kinetic_energy": "N 73%, Si 15%"}, {"frequency_cm-1": 623, "symmetry": "E (⊥ c)", "relative_intensity": 7, "raman_active": true, "kinetic_energy": "Be 76%, N 21%", "motion": "stretches Be–N"}, {"frequency_cm-1": 657, "symmetry": "E (⊥ c)", "relative_intensity": 7, "raman_active": true, "kinetic_energy": "Be 69%", "motion": "stretches Be–N"}, {"frequency_cm-1": 666, "symmetry": "B (∥ c)", "relative_intensity": 54, "raman_active": true, "kinetic_energy": "N 51%, Be 48%", "motion": "stretches Be–N"}, {"frequency_cm-1": 710, "symmetry": "E (⊥ c)", "relative_intensity": 100, "raman_active": true, "kinetic_energy": "N 64%, Be 26%", "motion": "stretches Be–N"}, {"frequency_cm-1": 825, "symmetry": "E (⊥ c)", "relative_intensity": 65, "raman_active": true, "kinetic_energy": "N 75%, Si 22%", "motion": "stretches Si–N"}, {"frequency_cm-1": 853, "symmetry": "B (∥ c)", "relative_intensity": 40, "raman_active": true, "kinetic_energy": "N 73%, Si 22%", "motion": "stretches Si–N"}], "all_absorbing_lines_cm-1": [339, 371, 509, 530, 623, 657, 666, 710, 729, 772, 825, 853], "their_relative_intensities": [3, 3, 1, 9, 7, 7, 54, 100, 0, 0, 65, 40]}, "structure": {"cell": {"a": 4.115, "c": 8.267}, "sites": [["Be", "2a", 0, 0, 0], ["Be", "2c", 0, 0.5, 0.25], ["Ge", "2b", 0, 0, 0.5], ["Si", "2d", 0, 0.5, 0.75], ["N", "8g", 0.2377, 0.2441, 0.8704]], "relaxed_in": "r²SCAN", "starting_structure": "a calculated one from the Open Quantum Materials Database"}, "ground_state": {"method": "r²SCAN", "program": "dft", "energy_above_hull_meV_per_atom": 7, "magnetic_order": "none"}, "notes_on_the_results": {"notes": ["The Born charges, as means over directions and each element's atoms, are 1.75 for Be, 3.10 for Ge, 3.12 for Si and −2.43 for N."]}, "run_times": {"this_property": ["r²SCAN DFPT Γ-point phonons, permittivity and Born charges with their ground state (8 atoms, 128 k-points, 256-point k-mesh for the field's response in a reduced basis): 48 s on 16 vCPUs (AMD EPYC)."]}}